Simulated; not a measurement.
{"material": "amorphous ZrSiO₄", "defect": "B in place of Si", "method": "These results are calculated by density functional theory, in the hybrid HSE06 unless a key names another functional. The film is modelled by 6 periodic cells, with no surface, which were chosen from 8 for a low energy, a wide gap and few dangling bonds. First the learned potential PET-MAD-S 1.6 quenched them from the melt at about 70 K/ps, with springs to keep hot anions from pairing. r²SCAN then aged each by keeping whichever of over 100 local disturbances lowered it, and r²SCAN+rVV10 relaxed it to zero stress. Plain r²SCAN then relaxed its atoms once more. Each site is a random Si atom of a cell. The film only relaxes about the defect, and isn't melted or annealed with it, so an impurity that was there during growth may be bonded otherwise. Our plane-wave PAW DFT code relaxed each charge at fixed volume and spin, first in r²SCAN (500 eV) from distorted starts and from the neighbouring charges' structures, and then in HSE06 (450 eV) from the best of those, at Γ. Spin–orbit coupling and zero-point motion are left out. Charged cells have Kumagai and Oba's correction, and vertical levels that of Gake et al., both in our own code, with the film's dielectric constants from perturbation theory in r²SCAN, at Γ in one to three of its cells.", "known_error": "In our tests, mostly on vacancies, H and main-group guests in oxides and nitrides, a site's thermodynamic level in HSE06 moved by 0.05 eV in VASP at the same structures (root mean square), by 0.2 in a cell four times as large, and by 0.2 with 60% more starts, which moved a mean of six sites by 0.1. Most hardly moved, and a few by 1 eV or more. Those starts moved HSE06's vertical levels by 0.4 eV, and formation energies in both HSE06 and r²SCAN by 0.2, apart from two sites in Si₃N₄. Where we compared them, HSE06's gaps of such cells lay from about 1.5 eV under measured ones (SiO₂ and AlN) to about 1 over (Nb₂O₅), so whether a level near an edge is in a real film's gap isn't settled.", "check_against_measurements": "In HSE06, eleven vertical levels in amorphous oxides were 0.9 eV from measured absorption, photoemission and detrapping energies (root mean square), which misses our bar of 0.6, though an absorption also has the attraction that these leave out. The error in a change was 1.2 eV, against 2.1 for predicting none. HSE06's thermodynamic levels in two silicate glasses failed against redox potentials in melts: under 80% of pairs were in order, and changes were worse than predicting none. A melt compensates each charge and these cells don't, and the errors follow the defect's charge, by about 1 eV for each unit.", "definitions": "A level is the Fermi level at which two relaxed charges are equal in energy, whatever barrier lies between them. A vertical level keeps the atoms of its first charge, and has no attraction between electron and hole. Each method's edges are its own highest filled and lowest empty levels of the same cell with nothing added. They can be tail states, and they and the film's own traps can lie on the miscoordinated atoms that a fast quench leaves. U is the level at which a charge gains an electron less that at which it loses one. It is given only at sites where every carrier is on or beside the defect, and the spin on the B changes in both steps with no bond between anions made or broken, so its mean needn't be the difference of the mean levels. A carrier counts as spread if under about half of it lies in a sphere of 15 atoms' volume. So small a cell can't hold a shallow, hydrogen-like state. A state with no unpaired electron is spin-restricted. Each method has its own state of each charge, which is the lowest that it found, except that one with a spread carrier has to be 0.7 eV lower to count, and one with a carrier trapped elsewhere 0.5 eV. Charges that weren't tried can be lower, as the film itself can trap further carriers. A bond is any contact within 0.45 Å of the covalent radii's sum that no third atom bridges at over 80°. Formation energies have the Fermi level at the method's own valence edge, and exchange atoms with α-rhombohedral B and Si. They leave out what the glass itself gained, where undoing the defect shows a gain. If the B held all the change, its formal valence would be the charge plus 4. An atom's spin or share is that in its Voronoi cell.", "charges_tried": ["0", "−1"], "site": "2 of 6", "place_angstrom": [2.78, 5.98, 4.74], "bonds_of_the_Si_that_was_there_in_r2scan": "O at 1.60, O at 1.61, O at 1.63, O at 1.65 Å", "the_host_cells_atoms_by_number_of_bonds_in_r2scan": {"O": {"2": 32, "3": 39, "4": 1}, "Si": {"4": 18}, "Zr": {"5": 3, "6": 7, "7": 8}}, "structure_before_relaxing_made_from_the_r2scan_host": {"lattice_angstrom": [[11.028, 0.114, 0.381], [0.112, 11.26, 0.017], [0.367, 0.01, 11.612]], "positions_angstrom": {"O1": [5.9, 6.84, 2.68], "O2": [11.51, 11.15, 10.94], "O3": [-0.08, 6.08, 7.48], "O4": [7.45, 10.49, 5.19], "O5": [1.99, 9.55, 8.91], "O6": [4.42, 2.88, 4.65], "O7": [8.17, 1.47, 6.29], "O8": [6.18, 8.03, 11.2], "O9": [11.1, 9.07, 1.96], "O10": [3.85, 5.33, 5.72], "O11": [1.14, 10.84, 6.61], "O12": [5.14, 4.31, 2.47], "O13": [6.89, -0.25, 10.3], "O14": [5.23, 5.64, 10.82], "O15": [6.33, 10.91, 7.71], "O16": [4.76, 4.67, 8.41], "O17": [9.39, 10.22, 3.48], "O18": [1.28, 6.15, 5.4], "O19": [2.7, 10.31, 11.41], "O20": [9.18, 3.65, 7.45], "O21": [5.06, 1.32, 9.52], "O22": [7.92, 8.37, 1.56], "O23": [2.5, 5.04, 3.43], "O24": [4.96, 10.0, 1.11], "O25": [2.21, 4.19, 0.99], "O26": [0.69, 2.37, -0.25], "O27": [0.73, 9.95, 4.07], "O28": [0.64, 6.53, 1.48], "O29": [8.57, 1.56, 2.5], "O30": [10.12, 5.06, 4.32], "O31": [0.73, 7.97, 10.87], "O32": [3.21, 3.15, 10.12], "O33": [4.71, 0.4, 5.49], "O34": [3.58, 7.67, 10.35], "O35": [8.69, 6.06, 6.06], "O36": [5.48, 9.4, 3.85], "O37": [2.67, 9.38, 2.21], "O38": [9.8, 10.63, 6.08], "O39": [6.49, 1.42, 3.72], "O40": [2.38, 7.22, 7.5], "O41": [5.49, 8.11, 7.44], "O42": [6.31, 1.74, 0.93], "O43": [1.35, 2.84, 3.07], "O44": [0.28, 8.41, 6.22], "O45": [6.96, 8.01, 5.37], "O46": [8.93, 7.3, 3.62], "O47": [3.3, 7.43, 4.28], "O48": [8.22, 8.9, 7.86], "O49": [6.65, 3.68, 10.05], "O50": [3.56, 2.24, 7.54], "O51": [9.72, -0.35, 8.96], "O52": [9.34, 9.4, 11.16], "O53": [7.37, 5.11, 3.98], "O54": [0.77, 3.35, 5.64], "O55": [2.47, 0.75, 9.19], "O56": [6.58, 3.38, 6.86], "O57": [9.16, 0.73, 11.39], "O58": [6.99, 6.0, 8.78], "O59": [2.14, 1.23, 4.93], "O60": [10.07, 3.92, 1.77], "O61": [9.07, 3.21, 11.47], "O62": [11.26, 11.65, 2.22], "O63": [9.76, 5.94, 11.79], "O64": [7.19, 10.71, 2.08], "O65": [4.05, 1.13, 2.92], "O66": [3.71, 9.79, 6.68], "O67": [3.67, 7.16, 1.07], "O68": [7.88, 1.68, 8.68], "O69": [7.44, 4.88, 1.45], "O70": [4.62, 10.0, 9.46], "O71": [3.1, 1.89, 0.81], "O72": [10.48, 1.61, 4.68], "Si73": [9.98, 10.76, 10.54], "Si74": [8.7, 5.94, 4.43], "Si75": [4.84, 7.13, 11.24], "Si76": [7.92, 2.66, 7.37], "Si77": [7.03, 1.06, 2.18], "Si78": [4.93, 1.39, 4.27], "Si79": [2.52, 2.94, 11.58], "Si80": [6.42, 5.31, 2.64], "Si81": [0.9, 2.18, 4.51], "Si82": [8.86, 4.54, 0.78], "Si83": [5.93, 5.01, 9.49], "Si84": [1.97, 10.68, 10.0], "Si85": [0.98, 7.07, 6.77], "Si86": [5.77, 11.04, 9.24], "Si87": [3.6, 1.94, 9.15], "Si88": [0.27, 9.91, 5.64], "Si89": [10.96, 10.26, 3.03], "Zr90": [4.66, 3.81, 6.65], "Zr91": [7.49, 2.06, 10.69], "Zr92": [2.79, 0.36, 6.58], "Zr93": [4.33, 8.17, 2.81], "Zr94": [1.81, 8.16, 0.52], "Zr95": [3.41, 11.06, 1.43], "Zr96": [10.44, 4.83, 6.52], "Zr97": [10.13, 1.74, 1.04], "Zr98": [8.72, 0.71, 4.54], "Zr99": [6.85, 9.54, 0.31], "Zr100": [3.47, 3.27, 2.59], "Zr101": [7.64, 8.94, 3.62], "Zr102": [0.59, 4.82, 2.38], "Zr103": [3.64, 8.48, 8.39], "Zr104": [9.83, 7.77, 0.8], "Zr105": [5.68, 9.64, 5.95], "Zr106": [8.45, 10.87, 7.6], "Zr107": [7.38, 7.28, 7.28], "B108": [2.78, 5.98, 4.74]}}, "gap_in_hse06_ev": 5.5, "gap_in_r2scan_ev": 4.24, "levels": [{"charges": "0/−1", "above_valence_edge_in_hse06_ev": 0.97, "below_conduction_edge_in_hse06_ev": 4.53, "above_valence_edge_in_r2scan_ev": 0.29, "notes_on_hse06": ["Here the spin changes on the atoms beside the B, and hardly on the B itself."]}], "vertical_levels": [{"from_charge": "0", "to_charge": "−1", "above_valence_edge_in_hse06_ev": 2.67, "below_conduction_edge_in_hse06_ev": 2.83}], "states_in_hse06": [{"charge": "0", "unpaired_electrons": 1, "carriers": "on or beside the defect", "lowest_of_the_charges_tried_at_fermi_levels": "below 0.97 eV", "formation_energy_in_r2scan_ev": 3.81, "bonds_of_the_added_B": "O at 1.40, O at 1.44, O at 1.45, O at 1.55 Å", "atoms_with_most_spin": [{"atom": "O23", "spin": 0.65, "from_the_added_atom_angstrom": 1.6, "bonds": "B at 1.55, Zr at 2.25, Zr at 2.27 Å"}, {"atom": "O47", "spin": 0.21, "from_the_added_atom_angstrom": 1.4, "bonds": "B at 1.44, Zr at 1.92 Å"}, {"atom": "O43", "spin": 0.16, "from_the_added_atom_angstrom": 3.5, "bonds": "Si at 1.67, Zr at 2.20, Zr at 2.23 Å"}], "other_minima": [{"uncorrected_energy_over_this_in_hse06_ev": 0.09, "unpaired_electrons": 1}, {"uncorrected_energy_over_this_in_hse06_ev": 0.15, "unpaired_electrons": 1}], "unpaired_electrons_tried_in_either_method": [1], "starts": {"HSE06": 3, "r²SCAN": 8}, "largest_force_ev_per_angstrom": 0.042, "relaxed_positions_of_atoms_that_moved_over_0.15_angstrom": {"O10": [3.49, 5.13, 5.78], "O23": [2.43, 5.0, 3.58], "O24": [5.02, 10.43, 0.75], "O36": [5.35, 9.26, 3.84], "O37": [2.86, 9.27, 2.19], "O43": [1.39, 3.0, 3.26], "O47": [3.18, 6.95, 4.28], "O54": [0.65, 3.27, 5.81], "Zr93": [4.22, 7.88, 2.97], "B108": [2.62, 5.78, 4.9]}}, {"charge": "−1", "unpaired_electrons": 0, "lowest_of_the_charges_tried_at_fermi_levels": "above 0.97 eV", "formation_energy_in_r2scan_ev": 4.11, "correction_included_in_hse06_ev": 0.22, "bonds_of_the_added_B": "O at 1.43, O at 1.45, O at 1.49, O at 1.51 Å", "unpaired_electrons_tried_in_either_method": [0], "starts": {"HSE06": 1, "r²SCAN": 7}, "largest_force_ev_per_angstrom": 0.05, "relaxed_positions_of_atoms_that_moved_over_0.15_angstrom": {"O8": [6.14, 8.08, 11.34], "O10": [3.56, 5.15, 5.69], "O24": [5.03, 10.46, 0.75], "O36": [5.38, 9.27, 3.84], "O37": [2.85, 9.29, 2.18], "O47": [3.24, 7.08, 4.36], "Si85": [1.09, 7.0, 6.65], "Zr93": [4.22, 7.89, 2.98], "B108": [2.69, 5.8, 4.76]}}]}